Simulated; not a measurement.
{"formula": "SrZrF6", "space_group": "Cmme", "property": "point defect", "of": {"defect": "Ta on Zr's site"}, "method": {"name": "r²SCAN supercell at one k-point, searched from several starting structures in PBEsol, relaxed in VASP, given its energies by single points in our DFT code, corrected for its size, and set against HSE06's band edges", "program": "VASP 6.6.1 for the supercells' structures, with our DFT code for their energies, our DFT code for the band edges and the permittivity, and pydefect 0.10.1 for the correction", "known_error": "Twenty donors' levels were 0.15 eV from measured ones on average, but the seven deeper than 0.1 eV were 0.4 off and the worst 1.4; formation energies were 0.5 eV off for Schottky and Frenkel pairs, nearly all in halides, and a like calculation of neutral oxygen vacancies was 0.8 eV off. All those tests but the oxygen vacancies' had VASP's energies for the supercells, and not our DFT code's. The cells weren't relaxed again in our DFT code, which would usually change the energies only slightly. A capture's relaxation and emission peak are more sensitive to that."}, "notes": ["Charges from +1 to −1 were calculated, in a supercell of 96 atoms whose images lie 10.7 Å apart. There, at one mean-value k-point, away from Γ, VASP relaxed 13 defect structures with PBEsol, and then, with r²SCAN, the best at each charge that the defect held. A relaxation stops, often at its first step in the second functional, once it is predicted to gain under 4 meV more in the first or 8 meV in the second, and that gain is counted. One that runs out of steps may have up to 50 meV left. The size correction (after Kumagai and Oba) uses a static permittivity of 8.4 to 14.4 by axis.", "Where Ta has a partly filled d or f shell, its levels are less sure, since r²SCAN misplaces such a shell.", "Spin–orbit coupling is left out, though it is strong in the 5d shell of Ta, so any level or spin that involves that shell is less sure.", "The remaining notes are on the crystal's structure and ground state.", "The gap of a halide in r²SCAN is typically 25 to 35% too narrow, by our tests."], "caution": "Some of these results are doubtful; see the notes after them.", "structure": {"cell": {"a": 7.55, "b": 10.946, "c": 5.332}, "sites": [["Sr", "4g", 0, 0.25, 0.4531], ["Zr", "4a", 0.25, 0, 0], ["F", "8m", 0, 0.0764, 0.1543], ["F", "16o", 0.1888, 0.1281, 0.7385]], "relaxed_in": "r²SCAN", "starting_structure": "a calculated one from the Materials Project"}, "values": {"host_band_gap_eV": 8.72, "stable_charges": [1, 0, -1], "transition_levels": [{"charges": "+1/0", "above_valence_band_eV": 6.78, "below_conduction_band_eV": 1.94}, {"charges": "0/-1", "above_valence_band_eV": 8.06, "below_conduction_band_eV": 0.66}], "formation_energy_with_fermi_level_at_valence_band_top_eV": {"+1": -5.69, "0": 1.09, "-1": 9.15}, "formation_energy_with_fermi_level_in_mid_gap_eV": -1.33, "growth_for_these_energies": {"favours_the_defect": "most", "chemical_potentials_from_elements_at_0_K_eV": {"Ta": 0.0, "Zr": -3.17}, "in_equilibrium_with": ["elemental Ta", "solid Sr₅Zr₃F₂₂ from the Materials Project", "solid SrTaF₇ from the Materials Project"]}, "unpaired_electrons": {"+1": 0, "0": 1, "-1": 2}, "capture_of_a_carrier": {"charge_before": 0, "captures": "hole", "zero_phonon_line_eV": 6.78, "relaxation_energy_eV": 1.52, "mean_phonon_energy_meV": 64, "huang_rhys_factor": 23.6, "classical_barrier_to_nonradiative_capture_eV": 4.58, "emission_peak_if_radiative_eV": 5.27, "emission_width_at_300_K_eV": 0.8}}, "ground_state": {"method": "r²SCAN", "program": "our DFT code", "energy_above_hull_meV_per_atom": 0, "magnetic_order": "none"}, "notes_on_the_results": {"notes": ["Aligned by the mean electrostatic potential, HSE06's valence-band top lies 1.05 eV below r²SCAN's, and its conduction-band bottom 0.50 eV above r²SCAN's, whose gap is 7.17 eV with the supercell's settings. Unless it is said below, a deep level stays put while those edges move, so its depth changes by that edge's shift.", "The formation energies and levels are from single points in our DFT code with r²SCAN, at the same k-point, on the structures that VASP relaxed: the perfect cell's and the defect's at charges of +1, 0 and −1. The elements' energies are our DFT code's too, as the chemical potentials are. The structures, the spins, the orbitals that decide which states count and the relaxation that follows a capture are VASP's. So are r²SCAN's own gap and band edges above, and the energy by which the perfect crystal traps a carrier, which therefore compares only roughly with the energies here.", "At a charge of +1, it has 8 F at 1.94 to 2.11 Å, where Zr had 8 F at 2.03 to 2.22 Å. At a charge of 0, with one unpaired electron and 90% of the atoms' spin on one Ta, it has 8 F at 2.03 to 2.15 Å, where Zr had 8 F at 2.03 to 2.22 Å. At a charge of −1, with two unpaired electrons and 89% of the atoms' spin on one Ta, it has 7 F at 2.07 to 2.18 Å, where Zr had 8 F at 2.03 to 2.22 Å (of which 1 F is now 2.85 Å away).", "At a charge of 0 the defect can capture a hole from the valence-band top, which frees 6.78 eV. The atoms then move, by 2.1 amu^½ Å in mass-weighted distance, and give 1.52 eV to phonons, so the emission peaks at 5.27 eV. Of that relaxation, 0.58 eV is the correction for the cell's size, mostly for the ions' polarisation beyond it. The motion and its forces are only those within the cell. By the forces that set off that motion, the phonons' mean energy is 64 meV, and so the Huang–Rhys factor is 24. That makes the band 0.73 eV wide at half its height in the cold, and 0.80 eV at 300 K. The two states' parabolas cross 4.6 eV up, which is the classical barrier to capture without light. Any error in HSE06's gap passes into these energies. Stiff modes rule the phonons' mean energy, so the Huang–Rhys factor is a lower bound. This isn't the light of a transition within Ta's own d or f shells, which wasn't calculated. The hole is taken from its band's edge, though by this method it first traps itself in this crystal, by 1.87 eV, which would lower the zero-phonon line by as much. In our tests in GaN, this method's emission peaks were 0.15 to 0.9 eV too low.", "F₂ is taken as no richer than at 1000 K and 1 bar, and all else is at 0 K. With the Fermi level less than 5.69 eV above the valence-band top its energy is below zero, so it would form until it had pushed the Fermi level back.", "By this method, the last electron at a charge of −1 is bound hardly more deeply, if at all, than one that traps itself in the perfect crystal, which gains 1.41 eV with its self-interaction avoided. So it may belong or pass to the host, and that charge may not be stable. Each charge's spin was chosen at a k-point that splits degenerate levels, and in PBEsol unless another came close there, so a higher one may be the true one. Only the nearest neighbours are listed, so longer bonds may be left out. HSE06 often makes so wide a gap too narrow, by a few tenths of an eV or, in the widest, by over 2 eV, so levels may lie further from one edge or both than is given, and one just inside the true gap may be missed. The edges' error also passes into the formation energies of charged states, and of those with a shallow or localised carrier."]}, "run_times": {"this_property": ["Our DFT code, r²SCAN single point (16 atoms, 54 k-points): 13 s on 4 vCPUs (Intel Xeon).", "Our DFT code, HSE06 single point with band energies (16 atoms, 36 k-points, bands at 1 k-point): 53 s on 16 vCPUs (Intel Xeon).", "Our DFT code, r²SCAN single point with band energies (16 atoms, 90 k-points, bands at 4 k-points): 15 s on 4 vCPUs (Intel Xeon).", "Our DFT code, r²SCAN DFPT Γ-point phonons, permittivity and Born charges with their ground state (16 atoms, 54 k-points, further k-points of its own for the field's response): 24 s on 16 vCPUs (AMD EPYC).", "pydefect, finite-size charge corrections, 14 runs: 2 to 3 s each on 4 vCPUs, summing to 34 s.", "Our DFT code, r²SCAN single point, 4 runs (96 atoms, 1 k-point): from 23 s (charged cell) to 3.0 min (spin-polarised, charged cell) on 4 vCPUs (Intel Xeon), summing to 7.1 min.", "Its runs, timed or not, include those on the perfect crystal, and any on an element, but not those behind its hull of competing phases."]}}